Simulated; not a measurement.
{"material": "amorphous Zn₀.₆Ti₀.₄O₁.₀₂N₀.₂₅ on 4H-SiC", "family": "amorphous insulators on GaN and silicon carbide", "design": {"channel": "4H-SiC", "host": "Zn", "guest": "Ti", "share": 0.4, "nitrogen": 0.2}, "what": "one periodic stack of amorphous Zn₀.₆Ti₀.₄O₁.₀₂N₀.₂₅ and 4H-SiC(0001), with two interfaces", "formula": "Ti20Zn30C120H24N14O61Si120", "method": "Quenched from the melt with the learned potential PET-MAD, and partly relaxed in r²SCAN with the channel's inner planes held. The barriers use this stack's line-up, HSE06 edges for the channel, and dielectric-dependent PBE0 edges for the vibrating glass. The channel is two mirrored halves, whose backs are capped with hydrogen and face each other across a gap.", "check_against_measurements": {"summary": "Barriers for holes were compared with 18 photoemission values from three groups, mostly of simple oxides on GaN. A change of insulator within one group's values was 0.63 eV off, against 1.03 eV for predicting no change, but among the metal oxides alone it was hardly better than predicting no change. Barriers for electrons failed the same check (1.6 eV off, no better than no change), and oxynitrides, the interface's own dipole and the other properties are unchecked.", "properties": {"barrier for holes": {"bar": "missed, with an error in a change of 0.63 eV, where 0.5 was allowed and predicting no change gives 1.03", "least_change_taken_as_resolved": "0.65 eV"}}, "failed": {"barrier for electrons": "an error in a change of 1.63 eV, against a bar of 0.50 and 1.60 for predicting no change"}}, "known_limit": "Against 12 measured cases on GaN and SiC, ten of this method's conduction edges were within about 0.8 eV, as often high as low. MgO's was about 3 eV too low, and that of an oxide of Al and Ti 1.5 eV too high. So a change in the barrier for electrons between insulators was no better than predicting none.", "caveats": ["By our own rule, a cell is partly crystallised if its cations' strongest Bragg peak is over half a perfect crystal's. Glassy ones have 0.15 to 0.4 of it, and some lie between.", "The hybrid's gaps of these glasses can miss those of real films by about 2 eV either way. Silica's is 9.9 eV against a measured 8.9 (Afanas'ev and Stesmans, 2000), and MgO's barriers on GaN are 2.3 eV for holes and 0.1 for electrons, against a measured 1.2 and 2.8 (Supardan and colleagues, 2019)."], "quench_ps": 15.3, "partly_crystallised": false, "strongest_bragg_peak_of_the_cations": 0.418, "barriers_ev": {"electrons": -0.26, "holes": 1.104}, "r2scan_gap_at_one_k_point_ev": 2.028, "largest_force_left_ev_angstrom": 0.067, "structure_from_learned_potential": {"lattice_angstrom": [[9.228, 5.328, 0.0], [-9.228, 5.328, 0.0], [0.0, 0.0, 45.1]], "sites_fractional": [["Si", 0.9994, 0.5019, 0.6084], ["Si", 0.1661, 0.8349, 0.6062], ["Si", 0.9961, 0.0004, 0.6089], ["Si", 0.1641, 0.3345, 0.6076], ["Si", 0.3314, 0.6687, 0.6073], ["Si", 0.3289, 0.1677, 0.6078], ["Si", 0.4974, 0.4997, 0.6076], ["Si", 0.6637, 0.837, 0.6087], ["Si", 0.4975, 0.0003, 0.6068], ["Si", 0.6633, 0.3354, 0.6074], ["Si", 0.8291, 0.6639, 0.6073], ["Si", 0.8296, 0.1671, 0.6083], ["C", 0.1654, 0.6677, 0.5933], ["C", 0.3322, 0.0023, 0.5933], ["C", 0.1624, 0.1667, 0.5939], ["C", 0.3316, 0.5014, 0.594], ["C", 0.4982, 0.8342, 0.5935], ["C", 0.4967, 0.3338, 0.5935], ["C", 0.6641, 0.6687, 0.5946], ["C", 0.8307, 0.0006, 0.5942], ["C", 0.6639, 0.1679, 0.5939], ["C", 0.8318, 0.4999, 0.5937], ["C", 0.9969, 0.8331, 0.5944], ["C", 0.9975, 0.3339, 0.5942], ["Si", 0.1663, 0.6666, 0.5517], ["Si", 0.3333, 0.0006, 0.5516], ["Si", 0.1656, 0.1666, 0.552], ["Si", 0.333, 0.5001, 0.5519], ["Si", 0.4999, 0.8335, 0.5517], ["Si", 0.4993, 0.3333, 0.5518], ["Si", 0.6662, 0.6672, 0.5522], ["Si", 0.833, 0.0001, 0.5522], ["Si", 0.6663, 0.1669, 0.5519], ["Si", 0.8332, 0.4999, 0.5519], ["Si", 0.9992, 0.8333, 0.552], ["Si", 0.9994, 0.3332, 0.5522], ["C", 0.1667, 0.5, 0.538], ["C", 0.3333, 0.8333, 0.538], ["C", 0.1667, 1.0, 0.538], ["C", 0.3333, 0.3333, 0.538], ["C", 0.5, 0.6667, 0.538], ["C", 0.5, 0.1667, 0.538], ["C", 0.6667, 0.5, 0.538], ["C", 0.8333, 0.8333, 0.538], ["C", 0.6667, 1.0, 0.538], ["C", 0.8333, 0.3333, 0.538], ["C", 0.0, 0.6667, 0.538], ["C", 0.0, 0.1667, 0.538], ["Si", 0.1667, 0.5, 0.496], ["Si", 0.3333, 0.8333, 0.496], ["Si", 0.1667, 1.0, 0.496], ["Si", 0.3333, 0.3333, 0.496], ["Si", 0.5, 0.6667, 0.496], ["Si", 0.5, 0.1667, 0.496], ["Si", 0.6667, 0.5, 0.496], ["Si", 0.8333, 0.8333, 0.496], ["Si", 0.6667, 1.0, 0.496], ["Si", 0.8333, 0.3333, 0.496], ["Si", 0.0, 0.6667, 0.496], ["Si", 0.0, 0.1667, 0.496], ["C", 0.1667, 0.6667, 0.482], ["C", 0.3333, 0.0, 0.482], ["C", 0.1667, 0.1667, 0.482], ["C", 0.3333, 0.5, 0.482], ["C", 0.5, 0.8333, 0.482], ["C", 0.5, 0.3333, 0.482], ["C", 0.6667, 0.6667, 0.482], ["C", 0.8333, 0.0, 0.482], ["C", 0.6667, 0.1667, 0.482], ["C", 0.8333, 0.5, 0.482], ["C", 0.0, 0.8333, 0.482], ["C", 0.0, 0.3333, 0.482], ["Si", 0.1667, 0.6667, 0.4401], ["Si", 0.3333, 0.0, 0.4401], ["Si", 0.1667, 0.1667, 0.4401], ["Si", 0.3333, 0.5, 0.4401], ["Si", 0.5, 0.8333, 0.4401], ["Si", 0.5, 0.3333, 0.4401], ["Si", 0.6667, 0.6667, 0.4401], ["Si", 0.8333, 0.0, 0.4401], ["Si", 0.6667, 0.1667, 0.4401], ["Si", 0.8333, 0.5, 0.4401], ["Si", 0.0, 0.8333, 0.4401], ["Si", 0.0, 0.3333, 0.4401], ["C", 1.0, 0.5, 0.4263], ["C", 0.1667, 0.8333, 0.4263], ["C", 0.0, 0.0, 0.4263], ["C", 0.1667, 0.3333, 0.4263], ["C", 0.3333, 0.6667, 0.4263], ["C", 0.3333, 0.1667, 0.4263], ["C", 0.5, 0.5, 0.4263], ["C", 0.6667, 0.8333, 0.4263], ["C", 0.5, 1.0, 0.4263], ["C", 0.6667, 0.3333, 0.4263], ["C", 0.8333, 0.6667, 0.4263], ["C", 0.8333, 0.1667, 0.4263], ["Si", 1.0, 0.5, 0.3843], ["Si", 0.1667, 0.8333, 0.3843], ["Si", 0.0, 0.0, 0.3843], ["Si", 0.1667, 0.3333, 0.3843], ["Si", 0.3333, 0.6667, 0.3843], ["Si", 0.3333, 0.1667, 0.3843], ["Si", 0.5, 0.5, 0.3843], ["Si", 0.6667, 0.8333, 0.3843], ["Si", 0.5, 1.0, 0.3843], ["Si", 0.6667, 0.3333, 0.3843], ["Si", 0.8333, 0.6667, 0.3843], ["Si", 0.8333, 0.1667, 0.3843], ["C", 0.1667, 0.6667, 0.3703], ["C", 0.3333, 0.0, 0.3703], ["C", 0.1667, 0.1667, 0.3703], ["C", 0.3333, 0.5, 0.3703], ["C", 0.5, 0.8333, 0.3703], ["C", 0.5, 0.3333, 0.3703], ["C", 0.6667, 0.6667, 0.3703], ["C", 0.8333, 0.0, 0.3703], ["C", 0.6667, 0.1667, 0.3703], ["C", 0.8333, 0.5, 0.3703], ["C", 0.0, 0.8333, 0.3703], ["C", 0.0, 0.3333, 0.3703], ["H", 0.1667, 0.6667, 0.3466], ["H", 0.3333, 0.0, 0.3466], ["H", 0.1667, 0.1667, 0.3466], ["H", 0.3333, 0.5, 0.3466], ["H", 0.5, 0.8333, 0.3466], ["H", 0.5, 0.3333, 0.3466], ["H", 0.6667, 0.6667, 0.3466], ["H", 0.8333, 0.0, 0.3466], ["H", 0.6667, 0.1667, 0.3466], ["H", 0.8333, 0.5, 0.3466], ["H", 0.0, 0.8333, 0.3466], ["H", 0.0, 0.3333, 0.3466], ["Si", 0.0042, 0.5059, 0.9999], ["Si", 0.1703, 0.8382, 0.001], ["Si", 0.0057, 0.004, 0.0004], ["Si", 0.1707, 0.3357, 0.0], ["Si", 0.3374, 0.6691, 0.9997], ["Si", 0.3372, 0.1706, 0.001], ["Si", 0.5036, 0.5043, 0.9998], ["Si", 0.6699, 0.8352, 0.9998], ["Si", 0.5059, 0.004, 0.0002], ["Si", 0.6709, 0.3375, 1.0], ["Si", 0.8392, 0.6719, 0.0001], ["Si", 0.84, 0.1699, 0.999], ["C", 0.1714, 0.6708, 0.0138], ["C", 0.3382, 0.0039, 0.0141], ["C", 0.1702, 0.1701, 0.0144], ["C", 0.3363, 0.5025, 0.0137], ["C", 0.5031, 0.8355, 0.0137], ["C", 0.5034, 0.3373, 0.0138], ["C", 0.6701, 0.6692, 0.0138], ["C", 0.8368, 0.0023, 0.0135], ["C", 0.6727, 0.1704, 0.0133], ["C", 0.8371, 0.5036, 0.0139], ["C", 0.0039, 0.8376, 0.0146], ["C", 0.004, 0.3376, 0.0132], ["Si", 0.1674, 0.6673, 0.0558], ["Si", 0.3341, 0.0006, 0.056], ["Si", 0.1672, 0.1672, 0.0561], ["Si", 0.3338, 0.5004, 0.0557], ["Si", 0.5004, 0.8335, 0.0557], ["Si", 0.5005, 0.3342, 0.0558], ["Si", 0.6672, 0.667, 0.0557], ["Si", 0.8337, 0.0003, 0.0556], ["Si", 0.668, 0.1673, 0.0555], ["Si", 0.8339, 0.5006, 0.0557], ["Si", 0.0004, 0.834, 0.0561], ["Si", 0.0004, 0.334, 0.0555], ["C", 0.1667, 0.5, 0.0697], ["C", 0.3333, 0.8333, 0.0697], ["C", 0.1667, 1.0, 0.0697], ["C", 0.3333, 0.3333, 0.0697], ["C", 0.5, 0.6667, 0.0697], ["C", 0.5, 0.1667, 0.0697], ["C", 0.6667, 0.5, 0.0697], ["C", 0.8333, 0.8333, 0.0697], ["C", 0.6667, 1.0, 0.0697], ["C", 0.8333, 0.3333, 0.0697], ["C", 0.0, 0.6667, 0.0697], ["C", 0.0, 0.1667, 0.0697], ["Si", 0.1667, 0.5, 0.1117], ["Si", 0.3333, 0.8333, 0.1117], ["Si", 0.1667, 1.0, 0.1117], ["Si", 0.3333, 0.3333, 0.1117], ["Si", 0.5, 0.6667, 0.1117], ["Si", 0.5, 0.1667, 0.1117], ["Si", 0.6667, 0.5, 0.1117], ["Si", 0.8333, 0.8333, 0.1117], ["Si", 0.6667, 1.0, 0.1117], ["Si", 0.8333, 0.3333, 0.1117], ["Si", 0.0, 0.6667, 0.1117], ["Si", 0.0, 0.1667, 0.1117], ["C", 0.1667, 0.6667, 0.1256], ["C", 0.3333, 0.0, 0.1256], ["C", 0.1667, 0.1667, 0.1256], ["C", 0.3333, 0.5, 0.1256], ["C", 0.5, 0.8333, 0.1256], ["C", 0.5, 0.3333, 0.1256], ["C", 0.6667, 0.6667, 0.1256], ["C", 0.8333, 0.0, 0.1256], ["C", 0.6667, 0.1667, 0.1256], ["C", 0.8333, 0.5, 0.1256], ["C", 0.0, 0.8333, 0.1256], ["C", 0.0, 0.3333, 0.1256], ["Si", 0.1667, 0.6667, 0.1675], ["Si", 0.3333, 0.0, 0.1675], ["Si", 0.1667, 0.1667, 0.1675], ["Si", 0.3333, 0.5, 0.1675], ["Si", 0.5, 0.8333, 0.1675], ["Si", 0.5, 0.3333, 0.1675], ["Si", 0.6667, 0.6667, 0.1675], ["Si", 0.8333, 0.0, 0.1675], ["Si", 0.6667, 0.1667, 0.1675], ["Si", 0.8333, 0.5, 0.1675], ["Si", 0.0, 0.8333, 0.1675], ["Si", 0.0, 0.3333, 0.1675], ["C", 1.0, 0.5, 0.1813], ["C", 0.1667, 0.8333, 0.1813], ["C", 0.0, 0.0, 0.1813], ["C", 0.1667, 0.3333, 0.1813], ["C", 0.3333, 0.6667, 0.1813], ["C", 0.3333, 0.1667, 0.1813], ["C", 0.5, 0.5, 0.1813], ["C", 0.6667, 0.8333, 0.1813], ["C", 0.5, 1.0, 0.1813], ["C", 0.6667, 0.3333, 0.1813], ["C", 0.8333, 0.6667, 0.1813], ["C", 0.8333, 0.1667, 0.1813], ["Si", 1.0, 0.5, 0.2233], ["Si", 0.1667, 0.8333, 0.2233], ["Si", 0.0, 0.0, 0.2233], ["Si", 0.1667, 0.3333, 0.2233], ["Si", 0.3333, 0.6667, 0.2233], ["Si", 0.3333, 0.1667, 0.2233], ["Si", 0.5, 0.5, 0.2233], ["Si", 0.6667, 0.8333, 0.2233], ["Si", 0.5, 1.0, 0.2233], ["Si", 0.6667, 0.3333, 0.2233], ["Si", 0.8333, 0.6667, 0.2233], ["Si", 0.8333, 0.1667, 0.2233], ["C", 0.1667, 0.6667, 0.2373], ["C", 0.3333, 0.0, 0.2373], ["C", 0.1667, 0.1667, 0.2373], ["C", 0.3333, 0.5, 0.2373], ["C", 0.5, 0.8333, 0.2373], ["C", 0.5, 0.3333, 0.2373], ["C", 0.6667, 0.6667, 0.2373], ["C", 0.8333, 0.0, 0.2373], ["C", 0.6667, 0.1667, 0.2373], ["C", 0.8333, 0.5, 0.2373], ["C", 0.0, 0.8333, 0.2373], ["C", 0.0, 0.3333, 0.2373], ["H", 0.1667, 0.6667, 0.261], ["H", 0.3333, 0.0, 0.261], ["H", 0.1667, 0.1667, 0.261], ["H", 0.3333, 0.5, 0.261], ["H", 0.5, 0.8333, 0.261], ["H", 0.5, 0.3333, 0.261], ["H", 0.6667, 0.6667, 0.261], ["H", 0.8333, 0.0, 0.261], ["H", 0.6667, 0.1667, 0.261], ["H", 0.8333, 0.5, 0.261], ["H", 0.0, 0.8333, 0.261], ["H", 0.0, 0.3333, 0.261], ["O", 0.858, 0.5288, 0.9116], ["N", 0.0067, 0.5062, 0.6462], ["O", 0.5201, 0.3492, 0.9129], ["O", 0.7467, 0.073, 0.8135], ["O", 0.0156, 0.8253, 0.6907], ["Ti", 0.5231, 0.3601, 0.8716], ["O", 0.2775, 0.8417, 0.817], ["O", 0.8795, 0.0208, 0.9145], ["O", 0.31, 0.9757, 0.6902], ["Zn", 0.8436, 0.8446, 0.9402], ["Zn", 0.661, 0.2941, 0.7256], ["Zn", 0.3475, 0.0444, 0.8324], ["O", 0.5024, 0.19, 0.8568], ["O", 0.8839, 0.8438, 0.8606], ["Zn", 0.123, 0.3542, 0.7688], ["N", 0.3186, 0.4021, 0.785], ["Zn", 0.9823, 0.1619, 0.6703], ["Ti", 0.6641, 0.5099, 0.6754], ["Ti", 0.4569, 0.3325, 0.7785], ["Zn", 0.7963, 0.2554, 0.7941], ["O", 0.6276, 0.4632, 0.7898], ["Zn", 0.6892, 0.0126, 0.9344], ["O", 0.6676, 0.34, 0.964], ["N", 0.0434, 0.3447, 0.9085], ["O", 0.4846, 0.8487, 0.6928], ["O", 0.1199, 0.9845, 0.7497], ["N", 0.7854, 0.8916, 0.7603], ["Ti", 0.9837, 0.9983, 0.7705], ["O", 0.6893, 0.5086, 0.8564], ["Zn", 0.0321, 0.0527, 0.8794], ["O", 0.856, 0.1679, 0.9625], ["N", 0.6735, 0.6745, 0.6933], ["N", 0.2727, 0.8422, 0.7513], ["O", 0.4783, 0.2376, 0.7466], ["O", 0.4801, 0.7391, 0.8112], ["Ti", 0.3215, 0.8335, 0.67], ["O", 0.1739, 0.6922, 0.9162], ["Zn", 0.1736, 0.5132, 0.9356], ["O", 0.6582, 0.8461, 0.6455], ["O", 0.6684, 0.8317, 0.9633], ["Zn", 0.7106, 0.7617, 0.7297], ["O", 0.1913, 0.6759, 0.6921], ["Ti", 0.4318, 0.8368, 0.7345], ["O", 0.0174, 0.0113, 0.964], ["Zn", 0.0341, 0.5252, 0.8417], ["Ti", 0.514, 0.6726, 0.9309], ["Ti", 0.0119, 0.189, 0.9343], ["N", 0.221, 0.5567, 0.8515], ["Zn", 0.9223, 0.1223, 0.8298], ["N", 0.0878, 0.2278, 0.8527], ["O", 0.6595, 0.3421, 0.6438], ["O", 0.0147, 0.9964, 0.811], ["Zn", 0.3577, 0.8452, 0.9391], ["O", 0.6311, 0.1575, 0.6921], ["O", 0.4969, 0.4957, 0.6442], ["O", 0.4914, 0.3538, 0.6911], ["Zn", 0.3504, 0.3449, 0.9358], ["Zn", 0.8576, 0.3427, 0.909], ["N", 0.9947, 0.9962, 0.6473], ["O", 0.1702, 0.1623, 0.9168], ["O", 0.5034, 0.5106, 0.9631], ["O", 0.1762, 0.8416, 0.6428], ["Ti", 0.1873, 0.8286, 0.8877], ["O", 0.3492, 0.5137, 0.9127], ["O", 0.1705, 0.3317, 0.9634], ["Zn", 0.6808, 0.5058, 0.9404], ["Ti", 0.6693, 0.0287, 0.6721], ["Zn", 0.1409, 0.7293, 0.7837], ["Ti", 0.3272, 0.3332, 0.6729], ["Zn", 0.2473, 0.2788, 0.8232], ["O", 0.3308, 0.6767, 0.6438], ["O", 0.675, 0.1665, 0.9115], ["O", 0.3708, 0.3829, 0.8608], ["O", 0.4399, 0.6769, 0.7478], ["O", 0.4927, 0.9913, 0.6437], ["O", 0.3356, 0.1693, 0.9643], ["Zn", 0.834, 0.3423, 0.6671], ["Zn", 0.5094, 0.0609, 0.8864], ["O", 0.7824, 0.4642, 0.6964], ["O", 0.0136, 0.3434, 0.6933], ["O", 0.8185, 0.6518, 0.644], ["O", 0.1691, 0.8439, 0.9645], ["N", 0.814, 0.1592, 0.6463], ["Zn", 0.5024, 0.6719, 0.6733], ["Ti", 0.1568, 0.0152, 0.6707], ["O", 0.9696, 0.7118, 0.8045], ["O", 0.1712, 0.5534, 0.7811], ["O", 0.3221, 0.4944, 0.6882], ["O", 0.3419, 0.6673, 0.963], ["Ti", 0.1951, 0.0138, 0.9365], ["N", 0.9815, 0.1688, 0.7604], ["Zn", 0.8043, 0.6639, 0.8833], ["O", 0.0147, 0.5237, 0.9633], ["Ti", 0.0159, 0.8479, 0.8353], ["O", 0.7815, 0.2526, 0.7518], ["O", 0.043, 0.7008, 0.8617], ["O", 0.5202, 0.8315, 0.9172], ["Ti", 0.2046, 0.4033, 0.8756], ["O", 0.3777, 0.8661, 0.8706], ["O", 0.8672, 0.4059, 0.8215], ["Ti", 0.8006, 0.0908, 0.7412], ["Zn", 0.7843, 0.5302, 0.8166], ["Zn", 0.9933, 0.6605, 0.6673], ["O", 0.0436, 0.8447, 0.9145], ["Zn", 0.1315, 0.8371, 0.7234], ["Ti", 0.991, 0.6611, 0.9386], ["O", 0.1783, 0.9775, 0.8593], ["N", 0.3178, 0.1661, 0.6457], ["O", 0.5877, 0.9748, 0.7528], ["O", 0.5122, 0.0082, 0.9638], ["Ti", 0.3489, 0.7482, 0.8389], ["Zn", 0.8319, 0.828, 0.6684], ["Ti", 0.1493, 0.4919, 0.6738], ["Zn", 0.6536, 0.8967, 0.7907], ["Ti", 0.3587, 0.5933, 0.783], ["O", 0.178, 0.173, 0.6923], ["Zn", 0.5245, 0.1809, 0.9389], ["Zn", 0.3266, 0.0463, 0.7583], ["N", 0.3361, 0.0064, 0.9155], ["Zn", 0.4868, 0.1751, 0.6673], ["O", 0.675, 0.6752, 0.9146], ["O", 0.3481, 0.1694, 0.802], ["O", 0.1693, 0.3422, 0.6443], ["O", 0.8011, 0.0322, 0.7014], ["N", 0.8529, 0.6782, 0.9622]]}, "structure_after_r2scan": {"lattice_angstrom": [[9.228, 5.328, 0.0], [-9.228, 5.328, 0.0], [0.0, 0.0, 45.1]], "sites_fractional": [["Si", 0.9985, 0.4995, 0.6082], ["Si", 0.1655, 0.8325, 0.606], ["Si", 0.9954, 0.998, 0.609], ["Si", 0.1637, 0.3328, 0.6074], ["Si", 0.3305, 0.6665, 0.6071], ["Si", 0.3279, 0.1651, 0.6076], ["Si", 0.4963, 0.4971, 0.6076], ["Si", 0.6627, 0.8349, 0.6085], ["Si", 0.4964, 0.9976, 0.6067], ["Si", 0.6622, 0.333, 0.6074], ["Si", 0.8278, 0.6614, 0.6073], ["Si", 0.8286, 0.1646, 0.6082], ["C", 0.1646, 0.6657, 0.5932], ["C", 0.3315, 0.0001, 0.5933], ["C", 0.1617, 0.165, 0.5939], ["C", 0.3311, 0.4996, 0.594], ["C", 0.4974, 0.8322, 0.5934], ["C", 0.4959, 0.3317, 0.5935], ["C", 0.6632, 0.6668, 0.5947], ["C", 0.8301, 0.9986, 0.5942], ["C", 0.6629, 0.1658, 0.594], ["C", 0.8308, 0.4978, 0.5936], ["C", 0.9962, 0.8309, 0.5944], ["C", 0.9968, 0.3317, 0.5942], ["Si", 0.1662, 0.6662, 0.5517], ["Si", 0.3333, 0.0003, 0.5516], ["Si", 0.1655, 0.1662, 0.5521], ["Si", 0.333, 0.4999, 0.5519], ["Si", 0.4997, 0.8331, 0.5517], ["Si", 0.4991, 0.3328, 0.5518], ["Si", 0.666, 0.6669, 0.5522], ["Si", 0.833, 0.9998, 0.5522], ["Si", 0.6661, 0.1666, 0.552], ["Si", 0.8331, 0.4995, 0.5519], ["Si", 0.9991, 0.8329, 0.5521], ["Si", 0.9993, 0.3328, 0.5522], ["C", 0.1667, 0.5, 0.538], ["C", 0.3333, 0.8333, 0.538], ["C", 0.1667, 1.0, 0.538], ["C", 0.3333, 0.3333, 0.538], ["C", 0.5, 0.6667, 0.538], ["C", 0.5, 0.1667, 0.538], ["C", 0.6667, 0.5, 0.538], ["C", 0.8333, 0.8333, 0.538], ["C", 0.6667, 1.0, 0.538], ["C", 0.8333, 0.3333, 0.538], ["C", 0.0, 0.6667, 0.538], ["C", 0.0, 0.1667, 0.538], ["Si", 0.1667, 0.5, 0.496], ["Si", 0.3333, 0.8333, 0.496], ["Si", 0.1667, 1.0, 0.496], ["Si", 0.3333, 0.3333, 0.496], ["Si", 0.5, 0.6667, 0.496], ["Si", 0.5, 0.1667, 0.496], ["Si", 0.6667, 0.5, 0.496], ["Si", 0.8333, 0.8333, 0.496], ["Si", 0.6667, 1.0, 0.496], ["Si", 0.8333, 0.3333, 0.496], ["Si", 0.0, 0.6667, 0.496], ["Si", 0.0, 0.1667, 0.496], ["C", 0.1667, 0.6667, 0.482], ["C", 0.3333, 0.0, 0.482], ["C", 0.1667, 0.1667, 0.482], ["C", 0.3333, 0.5, 0.482], ["C", 0.5, 0.8333, 0.482], ["C", 0.5, 0.3333, 0.482], ["C", 0.6667, 0.6667, 0.482], ["C", 0.8333, 0.0, 0.482], ["C", 0.6667, 0.1667, 0.482], ["C", 0.8333, 0.5, 0.482], ["C", 0.0, 0.8333, 0.482], ["C", 0.0, 0.3333, 0.482], ["Si", 0.1667, 0.6667, 0.4401], ["Si", 0.3333, 0.0, 0.4401], ["Si", 0.1667, 0.1667, 0.4401], ["Si", 0.3333, 0.5, 0.4401], ["Si", 0.5, 0.8333, 0.4401], ["Si", 0.5, 0.3333, 0.4401], ["Si", 0.6667, 0.6667, 0.4401], ["Si", 0.8333, 0.0, 0.4401], ["Si", 0.6667, 0.1667, 0.4401], ["Si", 0.8333, 0.5, 0.4401], ["Si", 0.0, 0.8333, 0.4401], ["Si", 0.0, 0.3333, 0.4401], ["C", 1.0, 0.5, 0.4263], ["C", 0.1667, 0.8333, 0.4263], ["C", 0.0, 0.0, 0.4263], ["C", 0.1667, 0.3333, 0.4263], ["C", 0.3333, 0.6667, 0.4263], ["C", 0.3333, 0.1667, 0.4263], ["C", 0.5, 0.5, 0.4263], ["C", 0.6667, 0.8333, 0.4263], ["C", 0.5, 1.0, 0.4263], ["C", 0.6667, 0.3333, 0.4263], ["C", 0.8333, 0.6667, 0.4263], ["C", 0.8333, 0.1667, 0.4263], ["Si", 1.0, 0.5, 0.3843], ["Si", 0.1667, 0.8333, 0.3843], ["Si", 0.0, 0.0, 0.3843], ["Si", 0.1667, 0.3333, 0.3843], ["Si", 0.3333, 0.6667, 0.3843], ["Si", 0.3333, 0.1667, 0.3843], ["Si", 0.5, 0.5, 0.3843], ["Si", 0.6667, 0.8333, 0.3843], ["Si", 0.5, 1.0, 0.3843], ["Si", 0.6667, 0.3333, 0.3843], ["Si", 0.8333, 0.6667, 0.3843], ["Si", 0.8333, 0.1667, 0.3843], ["C", 0.1667, 0.6667, 0.3703], ["C", 0.3333, 0.0, 0.3703], ["C", 0.1667, 0.1667, 0.3703], ["C", 0.3333, 0.5, 0.3703], ["C", 0.5, 0.8333, 0.3703], ["C", 0.5, 0.3333, 0.3703], ["C", 0.6667, 0.6667, 0.3703], ["C", 0.8333, 0.0, 0.3703], ["C", 0.6667, 0.1667, 0.3703], ["C", 0.8333, 0.5, 0.3703], ["C", 0.0, 0.8333, 0.3703], ["C", 0.0, 0.3333, 0.3703], ["H", 0.1667, 0.6667, 0.3466], ["H", 0.3333, 0.0, 0.3466], ["H", 0.1667, 0.1667, 0.3466], ["H", 0.3333, 0.5, 0.3466], ["H", 0.5, 0.8333, 0.3466], ["H", 0.5, 0.3333, 0.3466], ["H", 0.6667, 0.6667, 0.3466], ["H", 0.8333, 0.0, 0.3466], ["H", 0.6667, 0.1667, 0.3466], ["H", 0.8333, 0.5, 0.3466], ["H", 0.0, 0.8333, 0.3466], ["H", 0.0, 0.3333, 0.3466], ["Si", 0.0029, 0.5027, 0.0], ["Si", 0.1689, 0.8351, 0.001], ["Si", 0.0046, 0.0009, 0.0005], ["Si", 0.1693, 0.3327, 0.0], ["Si", 0.3363, 0.666, 0.9997], ["Si", 0.3358, 0.1676, 0.0008], ["Si", 0.5021, 0.5013, 0.9999], ["Si", 0.6685, 0.8326, 0.9999], ["Si", 0.5044, 0.0009, 0.0001], ["Si", 0.6695, 0.3339, 0.9998], ["Si", 0.8379, 0.6687, 0.0002], ["Si", 0.8387, 0.1669, 0.9991], ["C", 0.1702, 0.6681, 0.0137], ["C", 0.337, 0.0012, 0.0139], ["C", 0.1694, 0.1677, 0.0143], ["C", 0.335, 0.4997, 0.0137], ["C", 0.502, 0.833, 0.0137], ["C", 0.5023, 0.3346, 0.0137], ["C", 0.669, 0.6668, 0.0137], ["C", 0.8359, 0.9998, 0.0135], ["C", 0.6715, 0.1676, 0.0132], ["C", 0.8358, 0.5004, 0.0138], ["C", 0.0029, 0.8348, 0.0146], ["C", 0.0029, 0.335, 0.0131], ["Si", 0.1673, 0.6669, 0.0557], ["Si", 0.3339, 0.0001, 0.0559], ["Si", 0.1671, 0.1668, 0.056], ["Si", 0.3335, 0.4998, 0.0557], ["Si", 0.5002, 0.8331, 0.0556], ["Si", 0.5003, 0.3337, 0.0557], ["Si", 0.667, 0.6666, 0.0557], ["Si", 0.8335, 0.9997, 0.0556], ["Si", 0.6678, 0.1668, 0.0554], ["Si", 0.8336, 0.5, 0.0557], ["Si", 0.0002, 0.8335, 0.0561], ["Si", 0.0002, 0.3335, 0.0555], ["C", 0.1667, 0.5, 0.0697], ["C", 0.3333, 0.8333, 0.0697], ["C", 0.1667, 1.0, 0.0697], ["C", 0.3333, 0.3333, 0.0697], ["C", 0.5, 0.6667, 0.0697], ["C", 0.5, 0.1667, 0.0697], ["C", 0.6667, 0.5, 0.0697], ["C", 0.8333, 0.8333, 0.0697], ["C", 0.6667, 1.0, 0.0697], ["C", 0.8333, 0.3333, 0.0697], ["C", 0.0, 0.6667, 0.0697], ["C", 0.0, 0.1667, 0.0697], ["Si", 0.1667, 0.5, 0.1117], ["Si", 0.3333, 0.8333, 0.1117], ["Si", 0.1667, 1.0, 0.1117], ["Si", 0.3333, 0.3333, 0.1117], ["Si", 0.5, 0.6667, 0.1117], ["Si", 0.5, 0.1667, 0.1117], ["Si", 0.6667, 0.5, 0.1117], ["Si", 0.8333, 0.8333, 0.1117], ["Si", 0.6667, 1.0, 0.1117], ["Si", 0.8333, 0.3333, 0.1117], ["Si", 0.0, 0.6667, 0.1117], ["Si", 0.0, 0.1667, 0.1117], ["C", 0.1667, 0.6667, 0.1256], ["C", 0.3333, 0.0, 0.1256], ["C", 0.1667, 0.1667, 0.1256], ["C", 0.3333, 0.5, 0.1256], ["C", 0.5, 0.8333, 0.1256], ["C", 0.5, 0.3333, 0.1256], ["C", 0.6667, 0.6667, 0.1256], ["C", 0.8333, 0.0, 0.1256], ["C", 0.6667, 0.1667, 0.1256], ["C", 0.8333, 0.5, 0.1256], ["C", 0.0, 0.8333, 0.1256], ["C", 0.0, 0.3333, 0.1256], ["Si", 0.1667, 0.6667, 0.1675], ["Si", 0.3333, 0.0, 0.1675], ["Si", 0.1667, 0.1667, 0.1675], ["Si", 0.3333, 0.5, 0.1675], ["Si", 0.5, 0.8333, 0.1675], ["Si", 0.5, 0.3333, 0.1675], ["Si", 0.6667, 0.6667, 0.1675], ["Si", 0.8333, 0.0, 0.1675], ["Si", 0.6667, 0.1667, 0.1675], ["Si", 0.8333, 0.5, 0.1675], ["Si", 0.0, 0.8333, 0.1675], ["Si", 0.0, 0.3333, 0.1675], ["C", 1.0, 0.5, 0.1813], ["C", 0.1667, 0.8333, 0.1813], ["C", 0.0, 0.0, 0.1813], ["C", 0.1667, 0.3333, 0.1813], ["C", 0.3333, 0.6667, 0.1813], ["C", 0.3333, 0.1667, 0.1813], ["C", 0.5, 0.5, 0.1813], ["C", 0.6667, 0.8333, 0.1813], ["C", 0.5, 1.0, 0.1813], ["C", 0.6667, 0.3333, 0.1813], ["C", 0.8333, 0.6667, 0.1813], ["C", 0.8333, 0.1667, 0.1813], ["Si", 1.0, 0.5, 0.2233], ["Si", 0.1667, 0.8333, 0.2233], ["Si", 0.0, 0.0, 0.2233], ["Si", 0.1667, 0.3333, 0.2233], ["Si", 0.3333, 0.6667, 0.2233], ["Si", 0.3333, 0.1667, 0.2233], ["Si", 0.5, 0.5, 0.2233], ["Si", 0.6667, 0.8333, 0.2233], ["Si", 0.5, 1.0, 0.2233], ["Si", 0.6667, 0.3333, 0.2233], ["Si", 0.8333, 0.6667, 0.2233], ["Si", 0.8333, 0.1667, 0.2233], ["C", 0.1667, 0.6667, 0.2373], ["C", 0.3333, 0.0, 0.2373], ["C", 0.1667, 0.1667, 0.2373], ["C", 0.3333, 0.5, 0.2373], ["C", 0.5, 0.8333, 0.2373], ["C", 0.5, 0.3333, 0.2373], ["C", 0.6667, 0.6667, 0.2373], ["C", 0.8333, 0.0, 0.2373], ["C", 0.6667, 0.1667, 0.2373], ["C", 0.8333, 0.5, 0.2373], ["C", 0.0, 0.8333, 0.2373], ["C", 0.0, 0.3333, 0.2373], ["H", 0.1667, 0.6667, 0.261], ["H", 0.3333, 0.0, 0.261], ["H", 0.1667, 0.1667, 0.261], ["H", 0.3333, 0.5, 0.261], ["H", 0.5, 0.8333, 0.261], ["H", 0.5, 0.3333, 0.261], ["H", 0.6667, 0.6667, 0.261], ["H", 0.8333, 0.0, 0.261], ["H", 0.6667, 0.1667, 0.261], ["H", 0.8333, 0.5, 0.261], ["H", 0.0, 0.8333, 0.261], ["H", 0.0, 0.3333, 0.261], ["O", 0.8563, 0.523, 0.9115], ["N", 0.0055, 0.5019, 0.6461], ["O", 0.5165, 0.3386, 0.9127], ["O", 0.7326, 0.0538, 0.814], ["O", 0.0128, 0.8189, 0.6904], ["Ti", 0.5153, 0.342, 0.8716], ["O", 0.2732, 0.8196, 0.8166], ["O", 0.875, 0.0106, 0.9151], ["O", 0.3069, 0.9703, 0.6907], ["Zn", 0.84, 0.8364, 0.9409], ["Zn", 0.6554, 0.2831, 0.7255], ["Zn", 0.3457, 0.0237, 0.8323], ["O", 0.4974, 0.1738, 0.8569], ["O", 0.8793, 0.8268, 0.8617], ["Zn", 0.1149, 0.3352, 0.7695], ["N", 0.3101, 0.3813, 0.7855], ["Zn", 0.9822, 0.1575, 0.67], ["Ti", 0.6632, 0.503, 0.6755], ["Ti", 0.4488, 0.3116, 0.779], ["Zn", 0.7859, 0.2375, 0.7944], ["O", 0.6207, 0.4413, 0.7901], ["Zn", 0.685, 0.0037, 0.9353], ["O", 0.666, 0.334, 0.9637], ["N", 0.0392, 0.3349, 0.9085], ["O", 0.4821, 0.8409, 0.6931], ["O", 0.1094, 0.9668, 0.75], ["N", 0.775, 0.8724, 0.7609], ["Ti", 0.9739, 0.9802, 0.7711], ["O", 0.6808, 0.492, 0.8563], ["Zn", 0.0146, 0.0343, 0.8801], ["O", 0.8545, 0.163, 0.9625], ["N", 0.6698, 0.6677, 0.6928], ["N", 0.2637, 0.8244, 0.7508], ["O", 0.4696, 0.2191, 0.7467], ["O", 0.473, 0.7176, 0.8118], ["Ti", 0.3209, 0.8302, 0.67], ["O", 0.1705, 0.6833, 0.9163], ["Zn", 0.1721, 0.5052, 0.9357], ["O", 0.6565, 0.8443, 0.6454], ["O", 0.6667, 0.8282, 0.9633], ["Zn", 0.6991, 0.7436, 0.73], ["O", 0.1887, 0.6715, 0.6921], ["Ti", 0.4224, 0.8168, 0.7344], ["O", 0.0152, 0.0051, 0.964], ["Zn", 0.0271, 0.5086, 0.8425], ["Ti", 0.5088, 0.6631, 0.931], ["Ti", 0.0085, 0.1809, 0.9348], ["N", 0.215, 0.5378, 0.8519], ["Zn", 0.9085, 0.1082, 0.8306], ["N", 0.076, 0.2076, 0.8531], ["O", 0.6575, 0.3375, 0.6438], ["O", 0.0053, 0.9787, 0.8117], ["Zn", 0.3542, 0.8378, 0.9395], ["O", 0.6257, 0.148, 0.6921], ["O", 0.4942, 0.4901, 0.6442], ["O", 0.4897, 0.349, 0.6911], ["Zn", 0.3478, 0.3367, 0.9361], ["Zn", 0.8544, 0.3352, 0.909], ["N", 0.9937, 0.993, 0.6475], ["O", 0.1658, 0.1547, 0.9167], ["O", 0.5008, 0.5054, 0.9631], ["O", 0.1756, 0.8378, 0.6428], ["Ti", 0.1835, 0.8179, 0.8875], ["O", 0.3462, 0.503, 0.9127], ["O", 0.1674, 0.3264, 0.9633], ["Zn", 0.6776, 0.4991, 0.9407], ["Ti", 0.6691, 0.0233, 0.6719], ["Zn", 0.1334, 0.7111, 0.7835], ["Ti", 0.3265, 0.3318, 0.673], ["Zn", 0.2344, 0.2477, 0.8239], ["O", 0.3298, 0.673, 0.6438], ["O", 0.6738, 0.1565, 0.9114], ["O", 0.3607, 0.3608, 0.8607], ["O", 0.4307, 0.6571, 0.7479], ["O", 0.4909, 0.9875, 0.6438], ["O", 0.3336, 0.1643, 0.964], ["Zn", 0.8335, 0.3379, 0.6671], ["Zn", 0.5077, 0.0466, 0.8867], ["O", 0.777, 0.4542, 0.6973], ["O", 0.0123, 0.3374, 0.6932], ["O", 0.8165, 0.647, 0.6441], ["O", 0.1666, 0.838, 0.9644], ["N", 0.813, 0.1551, 0.6464], ["Zn", 0.5014, 0.6676, 0.6722], ["Ti", 0.1575, 0.0138, 0.6706], ["O", 0.9627, 0.694, 0.805], ["O", 0.1651, 0.5355, 0.7818], ["O", 0.3206, 0.4916, 0.6882], ["O", 0.34, 0.6621, 0.9629], ["Ti", 0.1938, 0.0069, 0.9362], ["N", 0.9689, 0.1506, 0.7621], ["Zn", 0.7921, 0.6458, 0.8838], ["O", 0.0122, 0.5183, 0.9633], ["Ti", 0.0097, 0.8317, 0.8356], ["O", 0.7688, 0.2332, 0.7523], ["O", 0.0425, 0.6872, 0.8616], ["O", 0.5164, 0.8221, 0.917], ["Ti", 0.1958, 0.384, 0.8757], ["O", 0.3739, 0.8538, 0.8702], ["O", 0.861, 0.3876, 0.8221], ["Ti", 0.7877, 0.0723, 0.742], ["Zn", 0.7779, 0.5122, 0.8169], ["Zn", 0.9942, 0.6582, 0.6661], ["O", 0.0437, 0.8389, 0.9141], ["Zn", 0.1243, 0.821, 0.7228], ["Ti", 0.9885, 0.6543, 0.9389], ["O", 0.1746, 0.9613, 0.8583], ["N", 0.3154, 0.1611, 0.6457], ["O", 0.577, 0.9532, 0.7535], ["O", 0.5101, 0.0023, 0.9637], ["Ti", 0.344, 0.7301, 0.8395], ["Zn", 0.8325, 0.8236, 0.6689], ["Ti", 0.1467, 0.487, 0.6737], ["Zn", 0.6448, 0.876, 0.7916], ["Ti", 0.3512, 0.5726, 0.7835], ["O", 0.1783, 0.1707, 0.6924], ["Zn", 0.5237, 0.1743, 0.9386], ["Zn", 0.3169, 0.0279, 0.7575], ["N", 0.3342, 0.9983, 0.9151], ["Zn", 0.4841, 0.1698, 0.6673], ["O", 0.6694, 0.6648, 0.915], ["O", 0.3397, 0.148, 0.8023], ["O", 0.1688, 0.3396, 0.6443], ["O", 0.7962, 0.0248, 0.7022], ["N", 0.8507, 0.6724, 0.9621]]}, "definitions": "The barrier for holes is the channel's valence edge less the insulator's, and that for electrons is the insulator's conduction edge less the channel's. By our own rule, the glass's valence edge passes over one filled level for every 20 anions, which in oxides usually puts it 0.2 to 0.7 eV under the highest, and with nitrogen can put it further. Its conduction edge passes over up to as many empty levels that are spread over fewer than ten atoms.", "run_times": ["r²SCAN and HSE06 on the channel's crystal (8 atoms): 8 s on 16 vCPUs (Intel Xeon).", "melt, quench and vibrations of the glass with PET-MAD, 6 runs (125 atoms): 2,116 to 4,149 s each on 4 vCPUs (AMD EPYC).", "r²SCAN relaxation of the glass in the DFT code, 6 runs (125 atoms): 330 to 1,389 s each on 16 vCPUs (AMD EPYC, Intel Xeon).", "levels of the glass in the DFT code, once with HSE06 and twice with dielectric-dependent PBE0, 6 runs (125 atoms): 456 to 1,159 s each on 16 vCPUs (AMD EPYC, Intel Xeon).", "melt and quench of the insulator on the channel with PET-MAD, 10 runs (293 atoms): 778 to 2,453 s each on 16 vCPUs (AMD EPYC, Intel Xeon).", "r²SCAN relaxation of the stack in the DFT code, 10 runs (389 atoms): 245 to 793 s each on 16 vCPUs (AMD EPYC, Intel Xeon)."]}